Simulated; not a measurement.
{"formula": "Sc4NbCo5", "space_group": "P4/mmm", "property": "Bader charges", "method": {"name": "r²SCAN, with Bader's analysis of the density", "program": "our DFT code", "known_error": "In our tests on over 100 crystals, our DFT code's and VASP's mean charges of an element differed by 0.01 e in the median, and by about 0.3 e at most, in perchlorates, where our DFT code's match a calculation with all the electrons."}, "notes": ["Sites are numbered by element in the order of the structure's list, and are given only where an element's atoms differ by 0.05 e or more.", "A Bader charge is not an oxidation state: in a salt it's usually smaller, and in an alloy it also counts how the atoms share the space.", "Our own script averages the atoms' charges, and gives any maximum of the density on a bond between two like atoms of a non-metal or metalloid to those atoms.", "Electrons between the atoms, as in an electride, count as an atom's unless the density has a maximum there.", "The remaining notes are on the crystal's structure and ground state.", "r²SCAN puts the magnetic metals Cr, Fe and Co too low in energy beside many of their compounds, so one that has been made can seem unstable, most of all where that element is among its competing phases.", "r²SCAN can give a metal moments that are too large, or that the real one lacks, and can choose the wrong order."], "caution": "The crystal's structure or ground state is in some doubt; see the notes after the results.", "values": {"mean_charges_e": {"Sc": 1.43, "Nb": 0.9, "Co": -1.33}, "charges_of_unlike_sites_e": {"Co1": -1.45, "Co2": -1.1, "Co3": -1.49}, "mean_basin_volumes_Å3": {"Sc": 10.8, "Nb": 14.6, "Co": 19.3}}, "structure": {"cell": {"a": 3.125, "c": 15.791}, "sites": [["Sc", "2g", 0, 0, 0.202], ["Sc", "2g", 0, 0, 0.4003], ["Nb", "1a", 0, 0, 0], ["Co", "1d", 0.5, 0.5, 0.5], ["Co", "2h", 0.5, 0.5, 0.0888], ["Co", "2h", 0.5, 0.5, 0.2982]], "relaxed_in": "r²SCAN", "starting_structure": "a calculated one from the Alexandria database"}, "ground_state": {"method": "r²SCAN", "program": "our DFT code", "energy_above_hull_meV_per_atom": 17, "magnetic_order": "antiferromagnetic", "kind_of_order_is_decided_in_this_method": false}, "notes_on_the_results": {"notes": ["The remaining notes are on the crystal's structure and ground state.", "The magnetic order is undecided, since the lowest states are too close to rank with confidence."]}, "run_times": {"this_property": ["Our DFT code, r²SCAN single point with Bader charges (20 atoms, 288 k-points, spin-polarised): 51 s on 16 vCPUs (AMD EPYC)."]}}